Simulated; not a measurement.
{"formula": "C21H17NO", "space_group": "Pc", "property": "electric field gradients and quadrupole couplings", "method": {"name": "r²SCAN+rVV10", "program": "dft", "known_error": "In our tests on 74 crystals, 83 quadrupole couplings of various elements lay typically 10% from the measured ones, and within 25% four times in five, though small ones can be far off."}, "notes": ["The gradients are for atoms at rest. Vzz is the tensor's principal value of largest size. A coupling is the size of eQVzz/h, for the isotope's tabulated quadrupole moment Q (Stone, IAEA, INDC(NDS)-0833, 2021). A site's number counts its element's sites in the structure's order.", "Our tests had no ²H, and no ¹⁴N in a molecule. Where water or a CH₃, NH₃ or NH₄ group turns, a measured coupling is an average, and can be far smaller.", "The remaining notes are on the crystal's structure and ground state.", "In a crystal of molecules, the gap in r²SCAN+rVV10 was typically 35 to 45% narrower than by G₀W₀ in our tests."], "structure": {"cell": {"a": 15.314, "b": 6.773, "c": 7.166, "beta": 93.75}, "sites": [["C", "2a", 0, 0.107, 0], ["C", "2a", 0.025, 0.3906, 0.2009], ["C", "2a", 0.0874, 0.1109, 0.9577], ["C", "2a", 0.1119, 0.3946, 0.157], ["C", "2a", 0.1433, 0.2554, 0.0351], ["C", "2a", 0.2702, 0.2469, 0.5298], ["C", "2a", 0.3039, 0.1283, 0.676], ["C", "2a", 0.3265, 0.3665, 0.435], ["C", "2a", 0.3929, 0.1293, 0.7282], ["C", "2a", 0.4155, 0.3668, 0.4862], ["C", "2a", 0.4502, 0.2481, 0.633], ["C", "2a", 0.5453, 0.2489, 0.6821], ["C", "2a", 0.579, 0.2326, 0.8682], ["C", "2a", 0.6037, 0.268, 0.5401], ["C", "2a", 0.6689, 0.2384, 0.9078], ["C", "2a", 0.6935, 0.2709, 0.5797], ["C", "2a", 0.7192, 0.2309, 0.0934], ["C", "2a", 0.7254, 0.2564, 0.7649], ["C", "2a", 0.8188, 0.2506, 0.8389], ["C", "2a", 0.876, 0.2463, 0.1759], ["C", "2a", 0.9682, 0.2487, 0.1197], ["H", "2a", 0.0008, 0.4973, 0.2978], ["H", "2a", 0.111, 0.0006, 0.8636], ["H", "2a", 0.155, 0.5072, 0.2184], ["H", "2a", 0.2115, 0.2591, 0.0018], ["H", "2a", 0.2007, 0.2458, 0.4898], ["H", "2a", 0.2609, 0.0322, 0.7489], ["H", "2a", 0.3017, 0.4602, 0.3207], ["H", "2a", 0.4181, 0.0335, 0.8405], ["H", "2a", 0.4585, 0.4618, 0.4124], ["H", "2a", 0.5348, 0.2189, 0.9801], ["H", "2a", 0.5778, 0.2763, 0.3957], ["H", "2a", 0.705, 0.1004, 0.176], ["H", "2a", 0.7072, 0.3614, 0.1784], ["H", "2a", 0.7389, 0.2808, 0.4701], ["H", "2a", 0.8543, 0.3858, 0.8092], ["H", "2a", 0.8531, 0.1259, 0.7809], ["H", "2a", 0.9574, -0.01, 0.9446], ["O", "2a", 0.8609, 0.2592, 0.3434], ["N", "2a", 0.8107, 0.2291, 0.0418]], "relaxed_in": "r²SCAN+rVV10", "starting_structure": "a measured one from the Crystallography Open Database"}, "values": {"sites": {"C1": {"Vzz_1e21_V_per_m2": 3.21, "asymmetry": 0.14}, "C2": {"Vzz_1e21_V_per_m2": 3.21, "asymmetry": 0.11}, "C3": {"Vzz_1e21_V_per_m2": 3.02, "asymmetry": 0.11}, "C4": {"Vzz_1e21_V_per_m2": 3.0, "asymmetry": 0.1}, "C5": {"Vzz_1e21_V_per_m2": 3.1, "asymmetry": 0.13}, "C6": {"Vzz_1e21_V_per_m2": 2.92, "asymmetry": 0.13}, "C7": {"Vzz_1e21_V_per_m2": 3.09, "asymmetry": 0.1}, "C8": {"Vzz_1e21_V_per_m2": 3.11, "asymmetry": 0.12}, "C9": {"Vzz_1e21_V_per_m2": 2.87, "asymmetry": 0.12}, "C10": {"Vzz_1e21_V_per_m2": 2.86, "asymmetry": 0.15}, "C11": {"Vzz_1e21_V_per_m2": 2.74, "asymmetry": 0.35}, "C12": {"Vzz_1e21_V_per_m2": 2.56, "asymmetry": 0.32}, "C13": {"Vzz_1e21_V_per_m2": 2.36, "asymmetry": 0.15}, "C14": {"Vzz_1e21_V_per_m2": 2.64, "asymmetry": 0.24}, "C15": {"Vzz_1e21_V_per_m2": 2.59, "asymmetry": 0.49}, "C16": {"Vzz_1e21_V_per_m2": 3.13, "asymmetry": 0.19}, "C17": {"Vzz_1e21_V_per_m2": 3.14, "asymmetry": 0.21}, "C18": {"Vzz_1e21_V_per_m2": 2.52, "asymmetry": 0.57}, "C19": {"Vzz_1e21_V_per_m2": 3.34, "asymmetry": 0.17}, "C20": {"Vzz_1e21_V_per_m2": 3.14, "asymmetry": 0.5}, "C21": {"Vzz_1e21_V_per_m2": 2.32, "asymmetry": 0.56}, "H1": {"Vzz_1e21_V_per_m2": 2.86, "asymmetry": 0.06, "isotope": "2H", "quadrupole_coupling_size_MHz": 0.198, "highest_NQR_line_MHz": 0.151}, "H2": {"Vzz_1e21_V_per_m2": 2.87, "asymmetry": 0.06, "isotope": "2H", "quadrupole_coupling_size_MHz": 0.198, "highest_NQR_line_MHz": 0.151}, "H3": {"Vzz_1e21_V_per_m2": 2.89, "asymmetry": 0.05, "isotope": "2H", "quadrupole_coupling_size_MHz": 0.2, "highest_NQR_line_MHz": 0.153}, "H4": {"Vzz_1e21_V_per_m2": 2.85, "asymmetry": 0.05, "isotope": "2H", "quadrupole_coupling_size_MHz": 0.197, "highest_NQR_line_MHz": 0.15}, "H5": {"Vzz_1e21_V_per_m2": 2.87, "asymmetry": 0.05, "isotope": "2H", "quadrupole_coupling_size_MHz": 0.199, "highest_NQR_line_MHz": 0.151}, "H6": {"Vzz_1e21_V_per_m2": 2.89, "asymmetry": 0.05, "isotope": "2H", "quadrupole_coupling_size_MHz": 0.199, "highest_NQR_line_MHz": 0.152}, "H7": {"Vzz_1e21_V_per_m2": 2.86, "asymmetry": 0.06, "isotope": "2H", "quadrupole_coupling_size_MHz": 0.198, "highest_NQR_line_MHz": 0.151}, "H8": {"Vzz_1e21_V_per_m2": 2.85, "asymmetry": 0.06, "isotope": "2H", "quadrupole_coupling_size_MHz": 0.197, "highest_NQR_line_MHz": 0.151}, "H9": {"Vzz_1e21_V_per_m2": 2.87, "asymmetry": 0.06, "isotope": "2H", "quadrupole_coupling_size_MHz": 0.199, "highest_NQR_line_MHz": 0.152}, "H10": {"Vzz_1e21_V_per_m2": 2.86, "asymmetry": 0.07, "isotope": "2H", "quadrupole_coupling_size_MHz": 0.197, "highest_NQR_line_MHz": 0.152}, "H11": {"Vzz_1e21_V_per_m2": 2.89, "asymmetry": 0.07, "isotope": "2H", "quadrupole_coupling_size_MHz": 0.2, "highest_NQR_line_MHz": 0.153}, "H12": {"Vzz_1e21_V_per_m2": 2.67, "asymmetry": 0.06, "isotope": "2H", "quadrupole_coupling_size_MHz": 0.184, "highest_NQR_line_MHz": 0.141}, "H13": {"Vzz_1e21_V_per_m2": 2.64, "asymmetry": 0.06, "isotope": "2H", "quadrupole_coupling_size_MHz": 0.182, "highest_NQR_line_MHz": 0.139}, "H14": {"Vzz_1e21_V_per_m2": 2.68, "asymmetry": 0.06, "isotope": "2H", "quadrupole_coupling_size_MHz": 0.185, "highest_NQR_line_MHz": 0.142}, "H15": {"Vzz_1e21_V_per_m2": 2.67, "asymmetry": 0.06, "isotope": "2H", "quadrupole_coupling_size_MHz": 0.184, "highest_NQR_line_MHz": 0.141}, "H16": {"Vzz_1e21_V_per_m2": 2.74, "asymmetry": 0.05, "isotope": "2H", "quadrupole_coupling_size_MHz": 0.189, "highest_NQR_line_MHz": 0.144}, "H17": {"Vzz_1e21_V_per_m2": 2.73, "asymmetry": 0.06, "isotope": "2H", "quadrupole_coupling_size_MHz": 0.189, "highest_NQR_line_MHz": 0.144}, "O": {"Vzz_1e21_V_per_m2": -14.9, "asymmetry": 0.3, "isotope": "17O", "quadrupole_coupling_size_MHz": 9.21, "highest_NQR_line_MHz": 2.72}, "N": {"Vzz_1e21_V_per_m2": -8.78, "asymmetry": 0.16, "Vzz_axis": "along b", "isotope": "14N", "quadrupole_coupling_size_MHz": 4.34, "highest_NQR_line_MHz": 3.43}}}, "ground_state": {"method": "r²SCAN+rVV10", "program": "dft", "energy_above_hull_meV_per_atom": 163, "magnetic_order": "none"}, "notes_on_the_results": {"notes": ["By Löwdin's projections, N's p orbital along the axis of Vzz holds 1.58 electrons, and the two across it 1.17 each on average. These counts move charge from anions to cations, so they compare only between sites with like neighbours, and to about 0.03 electron. In our tests such counts followed large changes of a gradient, but not always those of about 10%.", "The remaining notes are on the crystal's structure and ground state.", "Its volume ends 7% smaller than in the measured structure from which it began. The calculation leaves out thermal and zero-point expansion."]}, "run_times": {"this_property": ["r²SCAN+rVV10 single point with electric field gradients (80 atoms, 60 k-points): 19 s on 16 vCPUs (AMD EPYC).", "r²SCAN+rVV10 single point (80 atoms, 60 k-points): 85 s on 16 vCPUs (Intel Xeon).", "Together these used 28 vCPU-minutes."]}}